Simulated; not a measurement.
{"formula": "Mg2Rh3Te", "space_group": "P-3m1", "property": "magnetic ground state among collinear orders", "method": {"name": "r²SCAN", "program": "dft", "known_error": "On metals with no moment on V to Ni or in an f shell in our tests, it told rightly whether a magnet has a net moment or is an antiferromagnet in 4 of 7, gave moments to 7 of 18 that have no magnetic order, and made weak magnets' moments several times too large. Its competing phases and elements may have used any of our builds. Put on one zero, their energies agreed within 0.13 meV per atom in nine of ten, but about one magnetic run in fifty ended in another state."}, "notes": ["The moments are spins alone, and a site's is that within a sphere whose radius is about 0.4 of its atom's shortest bond.", "A label such as Rh1 counts that element's sites, in the structure's order.", "The values with spin–orbit coupling rest on a further run, with no atom moved and the spins started along c. All the others leave it out.", "The polarisation is averaged over about 0.1 eV.", "The magnetic orders were compared without spin–orbit coupling, which is strong on Rh, and can change which is lowest."], "caution": "Some of these results are doubtful; see the notes after them.", "values": {"magnetic_order": "ferromagnetic", "kind_of_order_is_decided_in_this_method": true, "net_moment_μB_per_formula_unit": 0.94, "magnetisation_T": 0.12, "site_moments_μB": {"Rh1": 0.29, "Rh2": 0.33, "Te": 0.05}, "spin_polarisation_at_fermi_level_percent": 18, "with_spin_orbit": {"sizes_of_spin_moments_μB": {"Rh": 0.22}, "net_spin_moment_μB_per_formula_unit": 0.65}, "without_it_on_the_same_k_points": {"sizes_of_spin_moments_μB": {"Rh": 0.23}, "net_spin_moment_μB_per_formula_unit": 0.65}, "list_of_orders": [{"order": "parallel spins", "energy_meV_per_magnetic_atom": 0}, {"order": "no moments", "energy_meV_per_magnetic_atom": 4.8}]}, "structure": {"cell": {"a": 4.464, "c": 5.409}, "sites": [["Mg", "2d", "1/3", "2/3", 0.1478], ["Rh", "1a", 0, 0, 0], ["Rh", "2d", "1/3", "2/3", 0.6549], ["Te", "1b", 0, 0, 0.5]], "relaxed_in": "r²SCAN", "starting_structure": "a calculated one from the Open Quantum Materials Database"}, "ground_state": {"method": "r²SCAN", "program": "dft", "energy_above_hull_meV_per_atom": 81}, "notes_on_the_results": {"notes": ["By their coarse meshes of k-points, the list's energies can be several meV off.", "The pairs that Te bridges at over 140° are Rh–Te–Rh at 5.42 Å (180°). DFT often gives a metal weak moments that the real one lacks, so this one's may not be real.", "This is the lowest state found from ten collinear starts. The list's distances and energies, per Rh, are from rougher runs with fewer k-points, on the structure relaxed from parallel spins. With the two compared states relaxed and with the full k-points, the best other state lies 4.9 meV per Rh higher.", "Its states at the Fermi level have no value with spin–orbit coupling, since the ground state and the further runs with it and without it don't all have the same net moment, which may or may not be the coupling's doing."]}}